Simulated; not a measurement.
{"formula": "MnIrSb", "space_group": "F-43m", "property": "orbital make-up of the electronic states", "method": {"name": "r²SCAN, with Löwdin's projections of the states", "program": "our DFT code", "known_error": "In our tests on 61 crystals, our DFT code and VASP agreed within 0.05 eV on a centre and 1 point on a share nine times in ten, but another choice of orbitals often changes a share by 10 to 60% of itself, and typically moves a centre by 0.1 eV, or by 0.3 for an early metal's d and 0.7 for a metal's p."}, "notes": ["Our DFT code projects the states on free atoms' orbitals, made orthogonal by Löwdin's method, and our own script averages over energy, so counts and shares are approximate.", "A shell's centre is the mean energy of the middle 80% of its filled states, over all its element's atoms, and its marks are the means around their 10% and 90% points. Its count includes its share of the bonds, so a formally empty shell has one too.", "Energies are from the Fermi level, and states are counted down to −12 eV, or −17 for Sb 5s and Sb 5p. A shell may have gaps between its marks, so its centre is a mean and needn't be a level. Weight in a distant band can pull a mark far out, and the centre too.", "Densities of states are of both spins, and are converged to about 5%, except beside narrow peaks and in dips. Those at the Fermi level are averaged over about 0.1 eV, so beside a steep edge they take in its tail.", "The rest of the states lies in shells that aren't named, such as most elements' outer s, or in no orbital, as between the atoms. Most metals' empty p shells aren't projected on, so their neighbours' counts and shares take in part of that weight.", "These states are calculated without spin–orbit coupling, which would split Ir 5d and Sb 5p.", "The remaining notes are on the crystal's structure and ground state.", "r²SCAN can give a metal moments that are too large, or that the real one lacks, and can choose the wrong order.", "r²SCAN's large moments on Mn made several metals' volumes over 5% too large in our tests."], "caution": "The crystal's structure or ground state is in some doubt; see the notes after the results.", "structure": {"cell": {"a": 6.114}, "sites": [["Mn", "4a", 0, 0, 0], ["Ir", "4c", 0.25, 0.25, 0.25], ["Sb", "4b", 0.5, 0.5, 0.5]], "relaxed_in": "r²SCAN", "starting_structure": "a calculated one from the Materials Project"}, "values": {"filled_shells": {"Mn 3d": {"electrons_per_atom": 5.5, "centre_eV": -2.75, "lower_mark_eV": -4.5, "upper_mark_eV": -0.9}, "Ir 5d": {"electrons_per_atom": 8.3, "centre_eV": -3.02, "lower_mark_eV": -5.1, "upper_mark_eV": -1.1}, "Sb 5s": {"electrons_per_atom": 1.6, "centre_eV": -10.24, "lower_mark_eV": -11.3, "upper_mark_eV": -5.1}, "Sb 5p": {"electrons_per_atom": 3.5, "centre_eV": -4.1, "lower_mark_eV": -6.2, "upper_mark_eV": -0.8}}, "states_at_the_fermi_level_per_eV_per_atom": 0.52, "mean_states_per_eV_per_atom_in_ranges_from_the_fermi_level": {"−1.5 to 0 eV": 0.75, "−0.3 to 0 eV": 0.6, "0 to 0.3 eV": 0.47, "0 to 1.5 eV": 0.31}, "shares_at_the_fermi_level_percent": {"Ir 5d": 34, "Mn 3d": 31, "Sb 5p": 21, "Sb 5s": 3, "the rest": 12}, "states_at_the_fermi_level_per_eV_per_atom_of_its_element": {"Mn 3d": 0.49, "Ir 5d": 0.53, "Sb 5s": 0.039, "Sb 5p": 0.32}}, "ground_state": {"method": "r²SCAN", "program": "our DFT code", "energy_above_hull_meV_per_atom": 38, "magnetic_order": "ferromagnetic", "kind_of_order_is_decided_in_this_method": false}, "notes_on_the_results": {"notes": ["Within 1.5 eV of the Fermi level the density of states, per eV and atom and averaged over about 0.1 eV, is highest (1.27) at −1.30 eV. It stays above half of that from −2.03 to −1.02 eV. Within 1.5 eV of the Fermi level it is lowest (0.22) at +1.35 eV.", "The remaining notes are on the crystal's structure and ground state.", "The magnetic order is undecided, since the lowest states are too close to rank with confidence.", "A non-collinear magnetic order, of which none was calculated, is likely to be lower."]}, "run_times": {"this_property": ["Our DFT code, r²SCAN single point with density of states (3 atoms, 10×10×10 k-mesh, 19×19×19 k-mesh for the density of states, spin-polarised): 25 s on 4 vCPUs (AMD EPYC)."]}}